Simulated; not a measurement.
{"formula": "Ba3Ag3Sn", "space_group": "C2/m", "property": "relaxed structure and formation energy", "method": {"name": "r²SCAN", "program": "dft", "known_error": "On alloys and other crystals with few anions or none in our tests, it missed measured formation enthalpies by 0.05 eV per atom and volumes by 1.5% on average. Its competing phases and elements may have used any of our builds. Put on one zero, their energies agreed within 0.13 meV per atom in nine of ten, but about one magnetic run in fifty ended in another state."}, "notes": ["A learned potential took the relaxation's first steps, and DFT finished it. No distortion of lower symmetry was looked for, except any that an order of spins or orbitals brings, so the crystal may be unstable against one.", "The values with spin–orbit coupling rest on a further run, with no atom moved. All the others leave it out.", "The hull is built from a list of measured and predicted phases of these elements, in the same method. Most of those were relaxed by a learned potential and then loosely by DFT, which in a few left the potential's cell as it was.", "In our tests the cohesive energies of 22 transition metals missed by 0.4 eV per atom on average, and a compound carries its elements' errors in proportion.", "The states at the Fermi level are averaged over about 0.1 eV.", "A label such as Ba1 counts that element's sites, in the structure's order.", "The formation energy is relative to bcc Ba, fcc Ag and grey Sn.", "Our list of phases has no other structure of this formula, so none was compared.", "r²SCAN puts grey tin, the reference for Sn, about 0.1 eV per atom too far below white tin, the metal (against the real difference in Mehl et al., arXiv:2010.07168). So a metal's formation energy can be about 0.1 eV too high for each Sn atom, as our fit to measured intermetallics also finds, with a wide scatter. That changes its energy above the hull only where elemental Sn is a competing phase."], "structure": {"cell": {"a": 12.322, "b": 4.875, "c": 17.358, "beta": 107.82}, "sites": [["Ba", "4i", 0.0448, 0, 0.2743], ["Ba", "4i", 0.1726, 0, 0.5755], ["Ba", "4i", 0.3219, 0, 0.9097], ["Ag", "4i", 0.0491, 0, 0.9363], ["Ag", "4i", 0.3422, 0, 0.2756], ["Ag", "4i", 0.4704, 0, 0.5746], ["Sn", "4i", 0.4069, 0, 0.1299]], "relaxed_in": "r²SCAN", "before_relaxation": {"source": "a calculated one from the Alexandria database", "space_group": "C2/m", "cell": {"a": 12.468, "b": 4.888, "c": 17.472, "beta": 108.53}, "sites": [["Ba", "4i", 0.0437, 0, 0.2747], ["Ba", "4i", 0.173, 0, 0.5757], ["Ba", "4i", 0.323, 0, 0.9076], ["Ag", "4i", 0.0509, 0, 0.9376], ["Ag", "4i", 0.3384, 0, 0.2741], ["Ag", "4i", 0.4676, 0, 0.5743], ["Sn", "4i", 0.4042, 0, 0.1289]]}}, "values": {"formation_energy_eV_per_atom": -0.377, "energy_above_hull_meV_per_atom": 96, "cohesive_energy_eV_per_atom": 2.95, "band_gap_eV": 0.0, "states_at_fermi_level_per_eV_per_atom": 0.5, "unenhanced_sommerfeld_coefficient_mJ_per_K2_per_mol_of_atoms": 1.17, "density_g_per_cm3": 5.72, "volume_Å3_per_atom": 35.46, "magnetic_order": "none", "formation_energy_with_spin_orbit_eV_per_atom": -0.378, "band_gap_with_spin_orbit_eV": 0.0, "states_at_fermi_level_with_spin_orbit_per_eV_per_atom": 0.49, "dimensions_of_bonding": 3, "is_polar": false, "nearest_neighbours_Å": {"Ag–Sn": 2.82, "Ag–Ag": 2.83, "Ba–Ag": 3.48}, "neighbours": {"Ba1": "6 Ag at 3.48 to 3.66 Å, 2 Sn at 3.54 Å and 3 Ba (1 at 4.27 and 2 at 4.39 Å)", "Ba2": "7 Ag at 3.48 to 3.67 Å and 6 Ba at 4.26 to 4.42 Å", "Ba3": "7 Ag at 3.53 to 4.05 Å and 4 Sn (1 at 3.61, 2 at 3.63 and 1 at 3.64 Å)", "Ag1": "2 Sn at 2.82 Å, 1 Ag at 2.83 Å and 6 Ba at 3.48 to 3.63 Å", "Ag2": "1 Sn at 2.88 Å, 1 Ag at 2.90 Å (Sn–Ag–Ag 115°) and 7 Ba at 3.49 to 4.05 Å", "Ag3": "2 Ag at 2.90 Å (117° apart) and 7 Ba at 3.48 to 3.67 Å", "Sn": "3 Ag (2 at 2.82 and 1 at 2.88 Å) and 6 Ba at 3.54 to 3.64 Å"}, "lowest_mixture_of_other_formulas": [{"formula": "BaAg2", "space_group": "P6/mmm", "share_of_atoms": 0.643, "formation_energy_eV_per_atom": -0.291, "structure_is_from": "the Materials Project"}, {"formula": "Ba3Sn2", "space_group": "P4_32_12", "share_of_atoms": 0.357, "formation_energy_eV_per_atom": -0.802, "structure_is_from": "the Materials Project"}], "energy_above_that_mixture_meV_per_atom": 96}, "notes_on_the_results": {"notes": ["The BaAg₂ in the mixture lies 7 meV per atom below a measured form, which is in space group Imma (COD 2009180).", "No lower state came from starting with parallel spins."]}, "run_times": {"relaxation_and_ground_state": ["The learned potential PET-MAD, first guess at the structure, which DFT may not use (14 atoms): 12 s on 4 vCPUs (AMD EPYC).", "r²SCAN single point (14 atoms, 25 k-points, spin-polarised): 42 s on 4 vCPUs (Intel Xeon).", "r²SCAN single point, 3 runs (14 atoms, 80 k-points, light settings): from 7 s to 39 s (spin-polarised) on 16 vCPUs (Intel Xeon), summing to 70 s.", "r²SCAN relaxation, 3 runs (14 atoms): from 13 s (108 k-points, 4 steps) to 31 s (200 k-points, 2 steps) on 16 vCPUs, summing to 59 s.", "r²SCAN single point with band energies (14 atoms, 120 k-points, bands at 144 k-points): 53 s on 16 vCPUs (Intel Xeon).", "r²SCAN single point with density of states (14 atoms, 54 k-points, 432-point k-mesh for the density of states): 29 s on 16 vCPUs (Intel Xeon).", "r²SCAN+SOC single point with density of states (14 atoms, 54 k-points, 432-point k-mesh for the density of states): 2.2 min on 16 vCPUs (Intel Xeon).", "Together these used 95 vCPU-minutes."]}}